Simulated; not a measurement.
{"what": "Modifying a surface, as before an etch: added HF, on bare anatase TiO₂(101)", "coverage": "9 HF molecules in the cell, which is 7.8 per nm², or 3/2 for each (1×1) cell of the unreconstructed face", "series": "The coverage changes, through 1, 2, 3, 4, 6 and 9 in the cell.", "method": "Plane-wave PAW DFT in our DFT code, with a smooth cutoff centred on 570 eV, a Γ-centred 2×2 mesh, a dipole correction, and Gaussian smearing of 0.02 eV, extrapolated to zero. Slabs and gases were relaxed in r²SCAN+rVV10. RPBE, rev-vdW-DF2 and HSE06 are single points on the r²SCAN+rVV10 structures and lattice, and of those only rev-vdW-DF2 has dispersion. The cell keeps the untreated lattice, so a modified layer can be strained. Energies have no zero-point, thermal or spin–orbit terms, and none is a barrier. Each slab's energy had a search for lower electronic states, spin-polarised ones included (a lighter one in HSE06). Each gas is the lowest of a few shapes, in each functional's own lowest spin, which needn't be the measured ground state.", "starting_surface": "Ti₄₈O₉₆, over 116.0 Å². The slab was cut from the bulk crystal, with 4 corrugated layers, of which the lowest is held. Its back is bare and relaxed.", "search": "Basin hopping with short anneals, on the learned potentials PET-MAD-XS and PET-MAD-S (1.6), which have no spin, tried 22,733 structures, with the added atoms on the surface, in its bonds and beneath it. From the lowest, 400 more were tried on another learned potential. The lowest structures with other added elements were also tried here, first on a learned potential. The surface's own atoms could move, but none was added or lost. A structure didn't count if a molecule had come off (but for a hydride that hydrogen bonds hold), if two like added atoms had bonded, if one lay among the held atoms, or if it stood over 6 Å above the starting top. DFT calculated 20 of them and relaxed 15, with PET-MAD-S choosing the optimiser's steps. The lowest in this cell needn't be the real surface's form, nor one that it can reach.", "known_errors": "This surface's values haven't been checked against measurements. On elemental metals, r²SCAN+rVV10 overbound 14 measured adatoms by a mean 12% of their bonds (0.41 eV), and RPBE erred by 5%. Against nine measured enthalpies of reactions among main-group gases, the bare electronic energies were off by a mean 2% (0.16 eV) in r²SCAN+rVV10, 8% in RPBE, 5% in rev-vdW-DF2 and 2% in HSE06. Against four of tungsten's fluorides, which also lack spin–orbit coupling, r²SCAN+rVV10 overbound by a mean 7% (0.9 eV). Removal energies haven't been checked against measurements, and aren't etch rates. They can jump by several eV between coverages, with how well the hole heals. Of about 1,600 whose remaining atoms another calculation also reached, a fifth were over 10% lower with the rest in its lowest known form. RPBE's removal energies can be far below the others'. In one test each on Si, TiN and HfO₂, relaxing the slabs in RPBE at its own volume raised them by 1, 5 and 19% (up to 0.65 eV), which closed under a fifth of that difference. A second search, twice as hard and from another seed, ended over 0.05 eV a cell above or below the first in 3 of 78 plain overlayers, and in 33 of 76 rebuilt layers. Those 33 differed by a median 3% of the mean reaction energy (0.04 eV), and four by over 10%. On the same structures and one k-point, VASP differed from our DFT code by a mean 0.7% in both 173 reaction energies (0.01 eV) and 100 removal energies (0.03 eV). Lower structures can still have been missed. A rebuilt layer's shift of levels depends on the structure that its search ended in, which all the methods share. In 76 such layers a second search moved it by a mean 22% (0.24 eV) in r²SCAN+rVV10, and by up to 2 eV, with a change of sign. It moved 78 plain overlayers' shifts by a mean 4%, and seven of those by 0.05 to 0.5 eV.", "lowest_structure_in_r²SCAN+rVV10": "Back bonds broken in the cell: 6. Added atoms that lie beneath a neighbour, other than H on N, O or a halogen: 0. Still whole: 0 of the 9 HF. Formed, and still on the surface: 2 H₂O and 1 H₃O⁺.", "reaction_energies_eV (negative is downhill)": [{"reaction": "HF(g) → HF(surface, split or whole)", "mean_from_the_starting_surface": {"r²SCAN+rVV10": -1.27, "RPBE": -0.74, "rev-vdW-DF2": -1.1, "HSE06": -1.04}, "methods_on_its_sign": "they agree", "mean_from_6_to_9_in_the_cell": {"r²SCAN+rVV10": -1.0, "RPBE": -0.66, "rev-vdW-DF2": -0.93, "HSE06": -0.79}}], "taking_off_an_atom": {"about": "The energy to take one atom of the surface into the gas, alone or with ligands from within 5 Å. PET-MAD-S ranked up to 12 unlike atoms that have enough within that reach, mostly with only their own and the nearest others, and DFT relaxed what the easiest of those left behind. That had no further search, so each value is an upper bound on its reaction's energy in this cell. A lone atom was taken from a modified site. Bonds and moves are net changes, since a like atom can drop into the hole. Only these products were tried.", "from_this_surface": [{"leaves_as": "TiF₄(g)", "its_unpaired_electrons_in_r²SCAN+rVV10": 0, "energy_eV": {"r²SCAN+rVV10": 3.74, "RPBE": 1.31, "rev-vdW-DF2": 3.05, "HSE06": 2.91}, "methods_on_the_sign": "they agree", "bonds_cut": {"Ti–F": 3, "Ti–O": 5}, "net_bonds_gained_by_the_rest": {"Ti–O": 1}, "its_ligands": "It had 1 of its 4 ligands, and took 3 from other atoms.", "atoms_tried": 9, "largest_move_of_the_rest_Å": 2.73}, {"leaves_as": "H₂O(g)", "its_unpaired_electrons_in_r²SCAN+rVV10": 0, "energy_eV": {"r²SCAN+rVV10": 0.87, "RPBE": 0.42, "rev-vdW-DF2": 0.81, "HSE06": 0.66}, "methods_on_the_sign": "they agree", "its_ligands": "It had 2 of its 2 ligands already.", "atoms_tried": 10, "largest_move_of_the_rest_Å": 0.14}]}, "the_modified_layer": {"about": "All in r²SCAN+rVV10, as means over each group. For the surface's own atoms, two numbers are the values before and after the modification. Bonds are judged by distance. A back bond joins two of the starting surface's atoms, other than H and terminal groups, and counts as broken once it's 25% longer or another atom has gone into it. ICOHP (more negative for a stronger covalent bond, and not a bond energy) and the bond order ICOBI come from our DFT code's own, still provisional projection, and compare only between bonds of the same elements. Bader's charges are left out where their basins are in doubt. Löwdin's depend on the projection, and show only trends.", "added_atoms": [{"atoms": "6 F, bonded to 1 Ti", "height_over_those_Å": 1.76, "Bader_charge_e": -0.67, "Löwdin_charge_e": -0.45, "F–Ti": {"length_Å": 1.828, "range_Å": [1.76, 1.89], "ICOHP_eV": -5.22, "ICOBI": 0.73}}, {"atoms": "3 F, bonded to 2 Ti", "height_over_those_Å": 1.16, "Bader_charge_e": -0.71, "Löwdin_charge_e": -0.47, "F–Ti": {"length_Å": 1.988, "range_Å": [1.96, 2.02], "ICOHP_eV": -3.24, "ICOBI": 0.39}}, {"atoms": "9 H, bonded to 1 O", "height_over_those_Å": -0.01, "Bader_charge_e": 0.66, "Löwdin_charge_e": 0.42, "H–O": {"length_Å": 1.001, "range_Å": [0.97, 1.06], "ICOHP_eV": -8.76, "ICOBI": 0.69}}], "lowest_and_highest_added_atom_over_the_starting_top_Å": [0.02, 2.65], "mean_distance_to_the_nearest_like_added_atom_Å": {"F": 2.85, "H": 1.66}, "the_surface's_atoms": [{"atoms": "2 O, bonded to 1 H of the added atoms", "rise_Å": 0.05, "Bader_charge_e": [-1.04, -1.23], "change_of_Löwdin_charge_e": -0.1, "back_bonds_an_atom": {"before": 2.0, "kept": 2.0}, "kept_back_bonds": {"to": "Ti", "length_Å": [1.829, 1.96], "ICOHP_eV": [-5.92, -4.06], "ICOBI": [0.99, 0.591]}}, {"atoms": "2 lifted O, bonded to 2 H of the added atoms", "rise_Å": 2.07, "Bader_charge_e": [-1.04, -1.21], "change_of_Löwdin_charge_e": -0.07, "back_bonds_an_atom": {"before": 2.0, "kept": 0.0, "broken": 2.0}}, {"atoms": "1 lifted O, bonded to 3 H of the added atoms", "rise_Å": 2.69, "Bader_charge_e": [-1.04, -1.23], "change_of_Löwdin_charge_e": 0.05, "back_bonds_an_atom": {"before": 2.0, "kept": 0.0, "broken": 2.0}}, {"atoms": "6 Ti, bonded to 1 F of the added atoms", "rise_Å": 0.04, "Bader_charge_e": [2.31, 2.4], "change_of_Löwdin_charge_e": 0.06, "back_bonds_an_atom": {"before": 5.5, "kept": 5.0, "broken": 0.5}, "kept_back_bonds": {"to": "O", "length_Å": [1.956, 1.95], "ICOHP_eV": [-4.27, -4.2], "ICOBI": [0.645, 0.619]}}, {"atoms": "3 Ti, bonded to 2 F of the added atoms", "rise_Å": 0.21, "Bader_charge_e": [2.3, 2.42], "change_of_Löwdin_charge_e": 0.1, "back_bonds_an_atom": {"before": 5.0, "kept": 4.0, "broken": 1.0}, "kept_back_bonds": {"to": "O", "length_Å": [1.935, 1.941], "ICOHP_eV": [-4.47, -4.23], "ICOBI": [0.684, 0.628]}}], "broken_back_bonds_in_the_cell": 6, "held_by_hydrogen_bonds_alone": {"H₂O": 2, "H₃O⁺": 1}}, "levels_eV": {"about": "The edges are the highest filled and lowest empty levels on the mesh, from the vacuum over the top face. The whole slab's are often states of its untreated back, so the upper half's take only levels with a third or more of their weight above about the starting slab's middle, and can jump by 1 eV or more as a level crosses that share. They are a thin slab's, which may be surface states, and aren't the bulk's ionisation energy or electron affinity.", "edges": {"r²SCAN+rVV10": {"before": {"whole_slab": [-7.74, -5.0], "upper_half": [-7.74, -5.0]}, "after": {"whole_slab": [-8.06, -5.34], "upper_half": [-8.06, -5.34]}}, "HSE06": {"before": {"whole_slab": [-8.47, -4.59], "upper_half": [-8.47, -4.59]}, "after": {"whole_slab": [-8.91, -5.04], "upper_half": [-8.91, -5.04]}}}, "rise_of_the_vacuum_level_over_the_held_atoms'_potential": {"r²SCAN+rVV10": 0.4, "RPBE": 0.37, "rev-vdW-DF2": 0.32, "HSE06": 0.51}}, "other_structures": {"others_that_r²SCAN+rVV10_relaxed_to_within_0.01_to_0.2_eV_a_cell": 8, "some_with_other_sites_or_bonds (which needn't be the next lowest)": [{"r²SCAN+rVV10_energy_above_this_one_eV_a_cell": 0.98, "added_atoms": "6 F bonded to 1 Ti; 6 H bonded to 1 O; 3 F bonded to 1 H; 3 H bonded to 1 F. Broken bonds of the surface's own: 0."}]}, "structure": {"about": "Relaxed in r²SCAN+rVV10, in Cartesian Å, and without its 102 deepest atoms.", "cell": [[11.325, 0.0, 0.0], [0.0, 10.247, 0.0], [0.0, 0.0, 32.0]], "added": ["H 5.70 6.96 17.45", "H 5.69 9.33 16.99", "H 4.86 5.71 16.92", "H 6.48 5.67 16.92", "H 0.76 9.85 16.86", "H 10.55 9.85 16.85", "H 6.48 8.34 16.09", "F 11.32 5.65 15.97", "F 7.54 5.56 15.93", "F 3.78 5.64 15.92", "F 1.94 0.58 15.90", "F 9.39 0.59 15.90", "F 5.65 0.67 15.89", "H 11.32 8.47 15.81", "H 4.40 8.23 15.62", "F 1.91 2.91 14.83", "F 9.42 2.91 14.82", "F 5.66 2.95 14.82"], "others": ["O 5.67 5.95 17.48", "O 11.31 9.27 16.98", "O 5.73 8.39 16.75", "O 11.32 8.02 14.85", "O 3.82 8.03 14.84", "O 7.52 8.00 14.82", "Ti 11.31 6.17 14.28", "Ti 7.57 6.26 14.18", "Ti 1.89 1.03 14.14", "Ti 9.43 1.03 14.13", "Ti 5.68 1.06 14.12", "Ti 3.75 6.17 14.12", "O 0.00 0.69 14.00", "O 5.67 5.84 13.98", "O 9.44 5.83 13.98", "O 1.88 5.83 13.98", "O 7.55 0.72 13.94", "O 3.78 0.72 13.93", "O 11.32 4.33 13.41", "O 5.67 9.50 13.39", "O 3.77 4.36 13.37", "O 9.44 9.50 13.36", "O 1.89 9.50 13.36", "O 7.56 4.33 13.36", "Ti 7.56 9.05 13.29", "Ti 0.00 9.08 13.22", "Ti 3.79 9.12 13.21", "Ti 9.43 4.01 13.19", "Ti 1.86 4.01 13.19", "Ti 5.70 4.04 13.19", "O 1.87 2.17 12.52", "O 5.66 2.18 12.52", "O 9.46 2.16 12.52", "O 3.74 7.28 12.52", "O 11.32 7.28 12.51", "O 7.57 7.25 12.49", "O 1.88 4.33 11.35", "O 9.45 4.33 11.34", "O 5.66 4.34 11.34", "O 0.00 9.45 11.34", "O 7.53 9.43 11.33", "O 3.80 9.44 11.33"]}, "run_times": ["r²SCAN+rVV10 relaxation of the starting surface in our DFT code, with other functionals' single points (144 atoms): 764 s on 16 vCPUs (AMD EPYC).", "r²SCAN+rVV10 relaxations of a gas in our DFT code, with other functionals' single points, 3 runs (2 to 5 atoms): 167 to 1,851 s each on 8 vCPUs (AMD EPYC).", "relaxations with the treatment undone, on the learned potential PET-MAD-S (1.6): 39 s on 16 vCPUs (AMD EPYC).", "HSE06 single points in our DFT code, from r²SCAN+rVV10's states (144 atoms): 64 s on one H100.", "basin hopping on the learned potentials PET-MAD-XS and PET-MAD-S (1.6), 2 runs (162 atoms): 6,328 to 8,704 s each on 16 vCPUs (AMD EPYC).", "random changes to structures, with no calculation, 2 runs: 11 s each on 4 vCPUs (Intel Xeon).", "relaxations with a learned potential, and not DFT, 4 runs (162 atoms): 2 to 52 s each on one shared H100.", "r²SCAN+rVV10 relaxations of a coverage's candidates in our DFT code, with other functionals' single points (162 atoms): 5,100 s on 16 vCPUs (AMD EPYC).", "r²SCAN+rVV10 relaxations of the surfaces that products leave behind, in our DFT code, with other functionals' single points (157 atoms): 2,565 s on 16 vCPUs (AMD EPYC).", "HSE06 single points in our DFT code, from r²SCAN+rVV10's states (159 atoms): 4,134 s on 32 vCPUs (AMD EPYC)."]}